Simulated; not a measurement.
{"formula": "Sr4Fe4O11", "space_group": "Pnnm", "property": "band gap", "method": {"name": "HSE06, without phonons or spin–orbit coupling", "program": "dft", "known_error": "In our tests on 44 magnetic insulators of 3d metals, HSE06 missed the measured gap, mostly an edge of absorption, by 0.7 eV on average, and was usually too wide."}, "notes": ["HSE06 can hold up moments and open a false gap in a compound that is really a metal, as many with one d electron or a mixed valence are.", "Coordinates of k are in the reciprocal axes of the conventional cell.", "The remaining notes are on the crystal's structure and ground state.", "r²SCAN+U can choose the wrong magnetic order, or give one to a crystal that really has none."], "caution": "The crystal's structure or ground state is in some doubt; see the notes after the results.", "structure": {"cell": {"a": 5.489, "b": 10.944, "c": 7.765}, "sites": [["Sr", "8h", 0.2354, 0.1274, 0.2574], ["Fe", "4g", 0.2395, 0.8672, 0], ["Fe", "4g", 0.2419, 0.3765, 0], ["O", "2a", 0, 0, 0], ["O", "2b", 0, 0, 0.5], ["O", "2c", 0, 0.5, 0], ["O", "4g", -0.0097, 0.2571, 0], ["O", "4g", 0.4768, 0.2404, 0], ["O", "8h", 0.2281, 0.3872, 0.2604]], "relaxed_in": "r²SCAN+U (U = 2.5 eV on Fe)", "starting_structure": "a calculated one from the Materials Project"}, "values": {"band_gap_eV": 0.67, "gap_type": "indirect", "valence_top_at": "zone-boundary point k = (0, 0.5, 0)", "conduction_bottom_at": "zone-boundary point k = (0.5, 0.5, 0.5)", "least_direct_gap_eV": 0.76, "least_direct_gap_at": "zone-boundary point k = (0.5, 0.5, 0.5)", "sizes_of_the_largest_moments_within_atomic_spheres_μB": {"Fe": 3.69, "O": 0.13}}, "measured": ["Measured on Sr4Fe4O11 (orthorhombic oxygen-vacancy-ordered perovskite, Cmmm): ordered moment 3.55 μB (powder, for Fe, neutron diffraction).", "Measured on Sr4Fe4O11 (Cmmm): ordered moment 3.55 μB (for Fe, the largest, as the other Fe site stays paramagnetic)."], "ground_state": {"method": "r²SCAN+U", "program": "dft", "energy_above_hull_meV_per_atom": 26, "band_gap_eV": 0.27, "magnetic_order": "antiferromagnetic"}, "notes_on_the_results": {"notes": ["The remaining notes are on the crystal's structure and ground state.", "The crystal lies 26 meV per atom above another structure of this formula, a measured one (COD 1521171) in space group Cmmm."]}, "run_times": {"this_property": ["HSE06 single point with band energies, 5 runs (38 atoms, 16 k-points, spin-polarised): from 88 s (bands at 5 k-points) to 2.3 min (bands at 8 k-points) on 16 vCPUs (AMD EPYC), summing to 8.6 min.", "PBEsol+U single point, 2 runs (38 atoms, 8 k-points, spin-polarised): 25 to 26 s each on 4 vCPUs (AMD EPYC).", "PBEsol+U search for the lowest filling of the orbitals (38 atoms, 8 k-points, spin-polarised, light settings): 30 s on 4 vCPUs (AMD EPYC).", "Together these used 2.4 vCPU-hours."]}}